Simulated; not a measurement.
{"formula": "K4GeSe4", "space_group": "P-43n", "property": "point defect", "of": {"defect": "Tb on K's site", "site": ["K", "24i", 0.089, 0.3507, 0.8677]}, "method": {"name": "HSE06 supercell at one k-point, with the atoms held where r²SCAN+rVV10 left them after a search in PBEsol, and corrected for its size, with the 4f electrons of Tb held in the core, as many as Tb³⁺ has", "program": "VASP 6.6.1, with our DFT code for the band gap and the permittivities, and pydefect 0.10.1 for the correction", "known_error": "This sort of defect wasn't checked systematically, but donors' levels deeper than 0.1 eV were 0.3 eV from measured ones on average, and anion vacancies' 0.5 eV; any level at which the 4f shell of Tb gains or loses an electron is missing, and so is any charge that needs one."}, "notes": ["VASP then ran HSE06 on six of the defect's structures and on the perfect cell, with the atoms held. Those are the states that were stable in r²SCAN or might become so, and the hybrid hasn't tested any other charge. The valence-band top is the perfect cell's highest level, moved by r²SCAN's step from its k-point to the true top, and the gap of 3.2 eV is HSE06's by our DFT code.", "The 4f electrons of Tb are held in the core, so any band edge, level or trapping that they would bring is left out.", "Only the nearest neighbours are listed, so longer bonds may be left out.", "The remaining notes are on the crystal's structure and ground state.", "The gap in r²SCAN+rVV10 is typically 20 to 30% too narrow, by our tests."], "caution": "Some of these results are doubtful; see the notes after them.", "values": {"host_band_gap_eV": 3.23, "stable_charges": [2, 0, -2], "further_charges_may_be_stable": true, "transition_levels": [{"charges": "+2/0", "above_valence_band_eV": 1.95, "below_conduction_band_eV": 1.28}, {"charges": "0/-2", "above_valence_band_eV": 2.77, "below_conduction_band_eV": 0.46}]}, "structure": {"cell": {"a": 13.19}, "sites": [["K", "8e", 0.1498, 0.1498, 0.1498], ["K", "24i", 0.089, 0.3507, 0.8677], ["Ge", "2a", 0, 0, 0], ["Ge", "6c", 0.25, 0.5, 0], ["Se", "8e", 0.3969, 0.3969, 0.3969], ["Se", "24i", 0.0984, 0.3472, 0.614]], "relaxed_in": "r²SCAN+rVV10", "starting_structure": "a calculated one from the Materials Project"}, "ground_state": {"method": "r²SCAN+rVV10", "program": "our DFT code", "energy_above_hull_meV_per_atom": 0, "magnetic_order": "none"}, "notes_on_the_results": {"notes": ["Charges from +2 to −2 were calculated, in a supercell of 72 atoms whose images lie 13.2 Å apart. There, at one mean-value k-point, away from Γ, VASP relaxed 23 defect structures with PBEsol, and then, with r²SCAN+rVV10, the best at each charge that the defect held. A relaxation stops, often at its first step in the second functional, once it is predicted to gain under 4 meV more in the first or 8 meV in the second, and that gain is counted. One that runs out of steps may have up to 50 meV left. The size correction (after Kumagai and Oba) uses a static permittivity of 6.6. Of two sites it is on the one that is lowest at a charge of +2, by 0.29 eV in PBEsol. Its other charges were started only there, and on another site its levels may differ.", "As the Fermi level rises through the gap, the defect's charge goes from +2 to 0, then −2. (+2/0) lies 1.95 eV above the valence-band top and 1.28 eV below the conduction-band bottom. It takes more than one electron at once, but there the charge +1 lies 0.01 eV higher, so near that a negative U isn't shown. (0/−2) lies 2.77 eV above the valence-band top and 0.46 eV below the conduction-band bottom. It takes more than one electron at once (negative U), and there the charge −1 lies 0.10 eV higher.", "Counting from the valence-band top, the study from r²SCAN+rVV10's energies, in the same gap, has (+2/+1) at 1.38 eV; (+1/0) unsettled at 2.28 eV; (0/−2) at 2.65 eV. That study's energy at a charge of +1 isn't plain r²SCAN's, whose self-interaction tends to spread a carrier. The trapped electron's energy is taken from its orbital, as calculated in the same structure without that carrier. Not all of that study's levels are settled.", "At a charge of +2, it has 6 Se at 2.86 to 3.09 Å and 1 Ge at 3.20 Å, where K had 6 Se at 3.27 to 3.47 Å and 1 Ge at 3.38 Å. At a charge of 0, it has 6 Se at 2.69 to 3.15 Å and 1 Ge at 3.33 Å, where K had 6 Se at 3.27 to 3.47 Å and 1 Ge at 3.38 Å, and lies 0.3 Å off the site, and one Se atom has moved 1.2 Å towards the defect's site. At a charge of −2, it has 5 Se at 2.67 to 3.24 Å and 1 Ge at 3.37 Å, where K had 6 Se at 3.27 to 3.47 Å and 1 Ge at 3.38 Å (of which 1 Se is now 3.75 Å away), and lies 0.9 Å off the site, and 2 Se atoms have moved 1.3 Å off their sites.", "With self-interaction taken out, the study in r²SCAN traps an electron 1.85 eV from the conduction-band bottom, at a charge of +1. Methods can differ by half an eV or more on such a carrier, even on one structure.", "In the study in r²SCAN, the last electron at a charge of −2 is bound hardly more deeply, if at all, than one that traps itself in the perfect crystal, which gains 0.49 eV with its self-interaction avoided. So it may belong or pass to the host, and that charge may not be stable. HSE06 often makes so wide a gap too narrow, by a few tenths of an eV or, in the widest, by over 2 eV, so levels may lie further from one edge or both than is given, and one just inside the true gap may be missed."]}, "run_times": {"this_property": ["Our DFT code, r²SCAN single point (72 atoms, 4 k-points): 59 s on 4 vCPUs (Intel Xeon).", "Our DFT code, r²SCAN single point (72 atoms, 3×3×3 k-mesh): 55 s on 16 vCPUs (Intel Xeon).", "Our DFT code, r²SCAN single point with band energies, 4 runs (72 atoms): from 40 s (4 k-points, bands at 7 k-points) to 63 s (4 k-points, bands at 6 k-points) on 16 vCPUs (Intel Xeon), summing to 3.5 min.", "Our DFT code, HSE06 single point with band energies (72 atoms, 4 k-points, bands at 1 k-point): 46 min on 32 vCPUs (Intel Xeon).", "Our DFT code, r²SCAN DFPT Γ-point phonons, permittivity and Born charges with their ground state (72 atoms, 2×2×2 k-mesh, 4×4×4 k-mesh for the field's response in a reduced basis): 2.3 h on 32 vCPUs (Intel Xeon).", "pydefect, finite-size charge corrections, 33 runs: 2 to 4 s each on 4 vCPUs, summing to 89 s.", "Its runs, timed or not, include those on the perfect crystal, and the semilocal search for the defect's structures."]}}